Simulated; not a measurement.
{"material": "amorphous Y₀.₉Si₀.₁O₁.₃₃N₀.₁₅ on GaN", "family": "amorphous insulators on GaN and silicon carbide", "design": {"channel": "GaN", "host": "Y", "guest": "Si", "share": 0.1, "nitrogen": 0.1}, "what": "one periodic stack of amorphous Y₀.₉Si₀.₁O₁.₃₃N₀.₁₅ and GaN(0001), with two interfaces", "formula": "Ga120Y39H18N127O65Si4", "method": "Quenched from the melt with the learned potential PET-MAD, and partly relaxed in r²SCAN with the channel's inner planes held. The barriers use this stack's line-up, HSE06 edges for the channel, and dielectric-dependent PBE0 edges for the vibrating glass. The channel is two mirrored halves, whose backs are capped with hydrogen and face each other across a gap.", "check_against_measurements": {"summary": "Barriers for holes were compared with 18 photoemission values from three groups, mostly of simple oxides on GaN. A change of insulator within one group's values was 0.63 eV off, against 1.03 eV for predicting no change, but among the metal oxides alone it was hardly better than predicting no change. Barriers for electrons failed the same check (1.6 eV off, no better than no change), and oxynitrides, the interface's own dipole and the other properties are unchecked.", "properties": {"barrier for holes": {"bar": "missed, with an error in a change of 0.63 eV, where 0.5 was allowed and predicting no change gives 1.03", "least_change_taken_as_resolved": "0.65 eV"}}, "failed": {"barrier for electrons": "an error in a change of 1.63 eV, against a bar of 0.50 and 1.60 for predicting no change"}}, "known_limit": "Against 12 measured cases on GaN and SiC, ten of this method's conduction edges were within about 0.8 eV, as often high as low. MgO's was about 3 eV too low, and that of an oxide of Al and Ti 1.5 eV too high. So a change in the barrier for electrons between insulators was no better than predicting none.", "caveats": ["By our own rule, a cell is partly crystallised if its cations' strongest Bragg peak is over half a perfect crystal's. Glassy ones have 0.15 to 0.4 of it, and some lie between.", "The hybrid's gaps of these glasses can miss those of real films by about 2 eV either way. Silica's is 9.9 eV against a measured 8.9 (Afanas'ev and Stesmans, 2000), and MgO's barriers on GaN are 2.3 eV for holes and 0.1 for electrons, against a measured 1.2 and 2.8 (Supardan and colleagues, 2019)."], "quench_ps": 13.8, "partly_crystallised": false, "strongest_bragg_peak_of_the_cations": 0.436, "barriers_ev": {"electrons": 1.633, "holes": -0.076}, "r2scan_gap_at_one_k_point_ev": 1.741, "largest_force_left_ev_angstrom": 0.082, "structure_from_learned_potential": {"lattice_angstrom": [[9.567, 5.524, 0.0], [-9.567, 5.524, 0.0], [0.0, 0.0, 47.503]], "sites_fractional": [["Ga", 0.9948, 0.5085, 0.5912], ["Ga", 0.1662, 0.8333, 0.5896], ["Ga", 0.0008, 0.9994, 0.5947], ["Ga", 0.1597, 0.3345, 0.5924], ["Ga", 0.3293, 0.6685, 0.5923], ["Ga", 0.3264, 0.162, 0.5895], ["Ga", 0.4943, 0.5019, 0.5893], ["Ga", 0.658, 0.8292, 0.5879], ["Ga", 0.4995, 0.9987, 0.5928], ["Ga", 0.6668, 0.3381, 0.5919], ["Ga", 0.8289, 0.6698, 0.5914], ["Ga", 0.8325, 0.168, 0.5835], ["N", 0.1654, 0.6677, 0.5769], ["N", 0.3356, 0.0009, 0.5768], ["N", 0.1604, 0.1676, 0.578], ["N", 0.3253, 0.4984, 0.5773], ["N", 0.4947, 0.8343, 0.5763], ["N", 0.4958, 0.3325, 0.5786], ["N", 0.6624, 0.6647, 0.5757], ["N", 0.8332, 0.9991, 0.5788], ["N", 0.6649, 0.1692, 0.5778], ["N", 0.8275, 0.5027, 0.577], ["N", 0.9982, 0.8353, 0.5777], ["N", 0.9961, 0.3388, 0.5771], ["Ga", 0.1673, 0.667, 0.5361], ["Ga", 0.3339, 0.9998, 0.536], ["Ga", 0.1653, 0.1668, 0.5366], ["Ga", 0.332, 0.5001, 0.5363], ["Ga", 0.4981, 0.8332, 0.5358], ["Ga", 0.4995, 0.3334, 0.5364], ["Ga", 0.6666, 0.6656, 0.5353], ["Ga", 0.8343, 0.9982, 0.5356], ["Ga", 0.6641, 0.1667, 0.5356], ["Ga", 0.8328, 0.5007, 0.5362], ["Ga", 0.9997, 0.8335, 0.5365], ["Ga", 0.0019, 0.3364, 0.5354], ["N", 0.0, 0.5, 0.5225], ["N", 0.1667, 0.8333, 0.5225], ["N", 0.0, 0.0, 0.5225], ["N", 0.1667, 0.3333, 0.5225], ["N", 0.3333, 0.6667, 0.5225], ["N", 0.3333, 0.1667, 0.5225], ["N", 0.5, 0.5, 0.5225], ["N", 0.6667, 0.8333, 0.5225], ["N", 0.5, 0.0, 0.5225], ["N", 0.6667, 0.3333, 0.5225], ["N", 0.8333, 0.6667, 0.5225], ["N", 0.8333, 0.1667, 0.5225], ["Ga", 0.0, 0.5, 0.4813], ["Ga", 0.1667, 0.8333, 0.4813], ["Ga", 0.0, 0.0, 0.4813], ["Ga", 0.1667, 0.3333, 0.4813], ["Ga", 0.3333, 0.6667, 0.4813], ["Ga", 0.3333, 0.1667, 0.4813], ["Ga", 0.5, 0.5, 0.4813], ["Ga", 0.6667, 0.8333, 0.4813], ["Ga", 0.5, 0.0, 0.4813], ["Ga", 0.6667, 0.3333, 0.4813], ["Ga", 0.8333, 0.6667, 0.4813], ["Ga", 0.8333, 0.1667, 0.4813], ["N", 0.1667, 0.6667, 0.4678], ["N", 0.3333, 1.0, 0.4678], ["N", 0.1667, 0.1667, 0.4678], ["N", 0.3333, 0.5, 0.4678], ["N", 0.5, 0.8333, 0.4678], ["N", 0.5, 0.3333, 0.4678], ["N", 0.6667, 0.6667, 0.4678], ["N", 0.8333, 1.0, 0.4678], ["N", 0.6667, 0.1667, 0.4678], ["N", 0.8333, 0.5, 0.4678], ["N", 0.0, 0.8333, 0.4678], ["N", 1.0, 0.3333, 0.4678], ["Ga", 0.1667, 0.6667, 0.4266], ["Ga", 0.3333, 1.0, 0.4266], ["Ga", 0.1667, 0.1667, 0.4266], ["Ga", 0.3333, 0.5, 0.4266], ["Ga", 0.5, 0.8333, 0.4266], ["Ga", 0.5, 0.3333, 0.4266], ["Ga", 0.6667, 0.6667, 0.4266], ["Ga", 0.8333, 1.0, 0.4266], ["Ga", 0.6667, 0.1667, 0.4266], ["Ga", 0.8333, 0.5, 0.4266], ["Ga", 0.0, 0.8333, 0.4266], ["Ga", 1.0, 0.3333, 0.4266], ["N", 0.0, 0.5, 0.4132], ["N", 0.1667, 0.8333, 0.4132], ["N", 0.0, 0.0, 0.4132], ["N", 0.1667, 0.3333, 0.4132], ["N", 0.3333, 0.6667, 0.4132], ["N", 0.3333, 0.1667, 0.4132], ["N", 0.5, 0.5, 0.4132], ["N", 0.6667, 0.8333, 0.4132], ["N", 0.5, 0.0, 0.4132], ["N", 0.6667, 0.3333, 0.4132], ["N", 0.8333, 0.6667, 0.4132], ["N", 0.8333, 0.1667, 0.4132], ["Ga", 0.0, 0.5, 0.372], ["Ga", 0.1667, 0.8333, 0.372], ["Ga", 0.0, 0.0, 0.372], ["Ga", 0.1667, 0.3333, 0.372], ["Ga", 0.3333, 0.6667, 0.372], ["Ga", 0.3333, 0.1667, 0.372], ["Ga", 0.5, 0.5, 0.372], ["Ga", 0.6667, 0.8333, 0.372], ["Ga", 0.5, 0.0, 0.372], ["Ga", 0.6667, 0.3333, 0.372], ["Ga", 0.8333, 0.6667, 0.372], ["Ga", 0.8333, 0.1667, 0.372], ["N", 0.1667, 0.6667, 0.3585], ["N", 0.3333, 1.0, 0.3585], ["N", 0.1667, 0.1667, 0.3585], ["N", 0.3333, 0.5, 0.3585], ["N", 0.5, 0.8333, 0.3585], ["N", 0.5, 0.3333, 0.3585], ["N", 0.6667, 0.6667, 0.3585], ["N", 0.8333, 1.0, 0.3585], ["N", 0.6667, 0.1667, 0.3585], ["N", 0.8333, 0.5, 0.3585], ["N", 0.0, 0.8333, 0.3585], ["N", 1.0, 0.3333, 0.3585], ["H", 0.3333, 1.0, 0.337], ["H", 0.1667, 0.1667, 0.337], ["H", 0.3333, 0.5, 0.337], ["H", 0.5, 0.8333, 0.337], ["H", 0.6667, 0.6667, 0.337], ["H", 0.6667, 0.1667, 0.337], ["H", 0.8333, 0.5, 0.337], ["H", 0.0, 0.8333, 0.337], ["H", 1.0, 0.3333, 0.337], ["Ga", 0.0074, 0.5121, 0.9993], ["Ga", 0.1665, 0.8365, 0.0077], ["Ga", 0.0139, 0.0033, 0.9983], ["Ga", 0.1604, 0.3339, 0.9997], ["Ga", 0.3438, 0.6678, 0.0008], ["Ga", 0.3456, 0.1956, 0.0001], ["Ga", 0.4945, 0.4774, 0.9993], ["Ga", 0.6671, 0.8291, 0.9983], ["Ga", 0.4911, 0.9976, 0.9988], ["Ga", 0.678, 0.33, 0.0017], ["Ga", 0.8223, 0.6557, 0.9963], ["Ga", 0.8349, 0.1649, 0.9991], ["N", 0.1766, 0.6731, 0.0141], ["N", 0.3307, 0.0105, 0.0126], ["N", 0.1692, 0.1727, 0.0142], ["N", 0.334, 0.4956, 0.0131], ["N", 0.5045, 0.8378, 0.0133], ["N", 0.5171, 0.3333, 0.0173], ["N", 0.6587, 0.6583, 0.0119], ["N", 0.8404, 0.998, 0.0116], ["N", 0.6648, 0.156, 0.0134], ["N", 0.8398, 0.5049, 0.0136], ["N", 0.9929, 0.8265, 0.0119], ["N", 0.9957, 0.338, 0.0131], ["Ga", 0.1676, 0.6652, 0.0557], ["Ga", 0.3359, 0.0041, 0.0551], ["Ga", 0.1669, 0.1675, 0.0547], ["Ga", 0.3338, 0.4987, 0.0544], ["Ga", 0.5015, 0.8345, 0.0543], ["Ga", 0.5022, 0.3339, 0.0565], ["Ga", 0.6652, 0.665, 0.0535], ["Ga", 0.8341, 0.9998, 0.0535], ["Ga", 0.6666, 0.1653, 0.0545], ["Ga", 0.8339, 0.5012, 0.0544], ["Ga", 0.9959, 0.8321, 0.0547], ["Ga", 0.9991, 0.3336, 0.0543], ["N", 0.0, 0.5, 0.0681], ["N", 0.1667, 0.8333, 0.0681], ["N", 0.0, 0.0, 0.0681], ["N", 0.1667, 0.3333, 0.0681], ["N", 0.3333, 0.6667, 0.0681], ["N", 0.3333, 0.1667, 0.0681], ["N", 0.5, 0.5, 0.0681], ["N", 0.6667, 0.8333, 0.0681], ["N", 0.5, 0.0, 0.0681], ["N", 0.6667, 0.3333, 0.0681], ["N", 0.8333, 0.6667, 0.0681], ["N", 0.8333, 0.1667, 0.0681], ["Ga", 0.0, 0.5, 0.1093], ["Ga", 0.1667, 0.8333, 0.1093], ["Ga", 0.0, 0.0, 0.1093], ["Ga", 0.1667, 0.3333, 0.1093], ["Ga", 0.3333, 0.6667, 0.1093], ["Ga", 0.3333, 0.1667, 0.1093], ["Ga", 0.5, 0.5, 0.1093], ["Ga", 0.6667, 0.8333, 0.1093], ["Ga", 0.5, 0.0, 0.1093], ["Ga", 0.6667, 0.3333, 0.1093], ["Ga", 0.8333, 0.6667, 0.1093], ["Ga", 0.8333, 0.1667, 0.1093], ["N", 0.1667, 0.6667, 0.1228], ["N", 0.3333, 1.0, 0.1228], ["N", 0.1667, 0.1667, 0.1228], ["N", 0.3333, 0.5, 0.1228], ["N", 0.5, 0.8333, 0.1228], ["N", 0.5, 0.3333, 0.1228], ["N", 0.6667, 0.6667, 0.1228], ["N", 0.8333, 1.0, 0.1228], ["N", 0.6667, 0.1667, 0.1228], ["N", 0.8333, 0.5, 0.1228], ["N", 0.0, 0.8333, 0.1228], ["N", 1.0, 0.3333, 0.1228], ["Ga", 0.1667, 0.6667, 0.164], ["Ga", 0.3333, 1.0, 0.164], ["Ga", 0.1667, 0.1667, 0.164], ["Ga", 0.3333, 0.5, 0.164], ["Ga", 0.5, 0.8333, 0.164], ["Ga", 0.5, 0.3333, 0.164], ["Ga", 0.6667, 0.6667, 0.164], ["Ga", 0.8333, 1.0, 0.164], ["Ga", 0.6667, 0.1667, 0.164], ["Ga", 0.8333, 0.5, 0.164], ["Ga", 0.0, 0.8333, 0.164], ["Ga", 1.0, 0.3333, 0.164], ["N", 0.0, 0.5, 0.1775], ["N", 0.1667, 0.8333, 0.1775], ["N", 0.0, 0.0, 0.1775], ["N", 0.1667, 0.3333, 0.1775], ["N", 0.3333, 0.6667, 0.1775], ["N", 0.3333, 0.1667, 0.1775], ["N", 0.5, 0.5, 0.1775], ["N", 0.6667, 0.8333, 0.1775], ["N", 0.5, 0.0, 0.1775], ["N", 0.6667, 0.3333, 0.1775], ["N", 0.8333, 0.6667, 0.1775], ["N", 0.8333, 0.1667, 0.1775], ["Ga", 0.0, 0.5, 0.2187], ["Ga", 0.1667, 0.8333, 0.2187], ["Ga", 0.0, 0.0, 0.2187], ["Ga", 0.1667, 0.3333, 0.2187], ["Ga", 0.3333, 0.6667, 0.2187], ["Ga", 0.3333, 0.1667, 0.2187], ["Ga", 0.5, 0.5, 0.2187], ["Ga", 0.6667, 0.8333, 0.2187], ["Ga", 0.5, 0.0, 0.2187], ["Ga", 0.6667, 0.3333, 0.2187], ["Ga", 0.8333, 0.6667, 0.2187], ["Ga", 0.8333, 0.1667, 0.2187], ["N", 0.1667, 0.6667, 0.2322], ["N", 0.3333, 1.0, 0.2322], ["N", 0.1667, 0.1667, 0.2322], ["N", 0.3333, 0.5, 0.2322], ["N", 0.5, 0.8333, 0.2322], ["N", 0.5, 0.3333, 0.2322], ["N", 0.6667, 0.6667, 0.2322], ["N", 0.8333, 1.0, 0.2322], ["N", 0.6667, 0.1667, 0.2322], ["N", 0.8333, 0.5, 0.2322], ["N", 0.0, 0.8333, 0.2322], ["N", 1.0, 0.3333, 0.2322], ["H", 0.3333, 1.0, 0.2536], ["H", 0.1667, 0.1667, 0.2536], ["H", 0.3333, 0.5, 0.2536], ["H", 0.5, 0.8333, 0.2536], ["H", 0.6667, 0.6667, 0.2536], ["H", 0.6667, 0.1667, 0.2536], ["H", 0.8333, 0.5, 0.2536], ["H", 0.0, 0.8333, 0.2536], ["H", 1.0, 0.3333, 0.2536], ["O", 0.7151, 0.8705, 0.8067], ["Y", 0.0207, 0.1479, 0.9353], ["Y", 0.3982, 0.6595, 0.7098], ["O", 0.5881, 0.3815, 0.8587], ["Y", 0.2233, 0.7152, 0.9371], ["O", 0.8004, 0.1936, 0.7335], ["O", 0.4849, 0.0115, 0.7813], ["Y", 0.329, 0.8529, 0.7518], ["O", 0.6662, 0.3417, 0.6311], ["O", 0.665, 0.8327, 0.9596], ["Y", 0.2858, 0.9907, 0.8103], ["O", 0.5386, 0.6882, 0.6726], ["O", 0.9894, 0.4194, 0.8269], ["O", 0.1951, 0.213, 0.7322], ["Y", 0.8267, 0.0901, 0.8779], ["O", 0.4708, 0.8994, 0.7122], ["O", 0.8217, 0.6288, 0.8245], ["N", 0.0178, 0.9932, 0.6354], ["O", 0.1269, 0.3382, 0.9616], ["Si", 0.2482, 0.335, 0.7075], ["Y", 0.3395, 0.1177, 0.7095], ["O", 0.6218, 0.7495, 0.7299], ["N", 0.5347, 0.5391, 0.9145], ["O", 0.6309, 0.0479, 0.8969], ["Y", 0.9478, 0.4071, 0.7197], ["O", 0.8366, 0.1597, 0.9591], ["Y", 0.5648, 0.9467, 0.8172], ["O", 0.4508, 0.9814, 0.9601], ["O", 0.047, 0.0586, 0.7892], ["Y", 0.8297, 0.5438, 0.6599], ["O", 0.2164, 0.8969, 0.9163], ["Y", 0.0322, 0.1786, 0.6638], ["O", 0.4206, 0.7297, 0.8095], ["O", 0.2326, 0.6843, 0.6863], ["Y", 0.3559, 0.8835, 0.6634], ["O", 0.2193, 0.5538, 0.9116], ["Y", 0.1008, 0.8405, 0.8773], ["O", 0.0822, 0.0239, 0.9614], ["O", 0.6299, 0.7911, 0.6256], ["Y", 0.6402, 0.9964, 0.9404], ["N", 0.3421, 0.6698, 0.6322], ["O", 0.7758, 0.4031, 0.9058], ["O", 0.4928, 0.1376, 0.6773], ["Y", 0.7933, 0.8302, 0.6579], ["O", 0.9657, 0.2763, 0.901], ["Si", 0.8791, 0.2517, 0.823], ["O", 0.1738, 0.7637, 0.7896], ["O", 0.736, 0.1804, 0.8436], ["Y", 0.56, 0.7137, 0.7753], ["O", 0.2807, 0.2551, 0.6813], ["Y", 0.9016, 0.3739, 0.9374], ["Y", 0.4752, 0.3269, 0.6537], ["Y", 0.3319, 0.4752, 0.9405], ["O", 0.8825, 0.3863, 0.6754], ["O", 0.4784, 0.5118, 0.6291], ["O", 0.1127, 0.3281, 0.6301], ["Y", 0.6053, 0.4432, 0.8138], ["O", 0.8328, 0.9722, 0.913], ["O", 0.1888, 0.8642, 0.6283], ["Si", 0.1678, 0.99, 0.6423], ["O", 0.0363, 0.5667, 0.9611], ["O", 0.0568, 0.6289, 0.8715], ["Y", 0.4098, 0.3716, 0.8836], ["O", 0.1966, 0.968, 0.6749], ["O", 0.7744, 0.6241, 0.9586], ["O", 0.0371, 0.4802, 0.762], ["O", 0.5279, 0.0086, 0.6307], ["N", 0.1312, 0.3786, 0.6968], ["Y", 0.2981, 0.1029, 0.9372], ["Y", 0.8257, 0.5464, 0.8692], ["O", 0.7287, 0.3715, 0.7959], ["Y", 0.1668, 0.2112, 0.824], ["O", 0.8135, 0.681, 0.6295], ["O", 0.3462, 0.6627, 0.7546], ["O", 0.3679, 0.2265, 0.8074], ["Y", 0.9945, 0.1815, 0.7618], ["O", 0.4815, 0.2388, 0.7432], ["Y", 0.565, 0.1726, 0.873], ["O", 0.2051, 0.936, 0.735], ["Si", 0.487, 0.6617, 0.6401], ["O", 0.1922, 0.3511, 0.7881], ["Y", 0.7129, 0.9788, 0.7144], ["N", 0.8004, 0.0453, 0.6708], ["O", 0.2257, 0.2347, 0.9142], ["Y", 0.9143, 0.5693, 0.7811], ["N", 0.4102, 0.3275, 0.9668], ["Y", 0.2097, 0.5654, 0.7929], ["O", 0.9929, 0.5432, 0.6285], ["O", 0.3521, 0.6625, 0.9624], ["Y", 0.654, 0.5502, 0.7247], ["Y", 0.7433, 0.7433, 0.9254], ["O", 0.1142, 0.968, 0.839], ["O", 0.8834, 0.7415, 0.8898], ["Y", 0.3628, 0.3266, 0.7656], ["Y", 0.6173, 0.4079, 0.9372], ["O", 0.4666, 0.2226, 0.9079], ["O", 0.3996, 0.456, 0.7201], ["N", 0.5572, 0.5193, 0.7744], ["O", 0.7988, 0.4692, 0.7392], ["Y", 0.9007, 0.8534, 0.8072], ["O", 0.9072, 0.0068, 0.7322], ["O", 0.8535, 0.7264, 0.6932], ["O", 0.259, 0.3895, 0.8555], ["O", 0.6298, 0.4525, 0.6832], ["Y", 0.6594, 0.2315, 0.7615], ["Y", 0.9831, 0.8653, 0.729], ["Y", 0.1329, 0.5137, 0.6557], ["O", 0.3029, 0.1382, 0.6289], ["O", 0.8306, 0.1836, 0.7921], ["O", 0.8902, 0.7486, 0.7667], ["Y", 0.6885, 0.1783, 0.6585], ["Y", 0.1125, 0.454, 0.8724], ["O", 0.7188, 0.3259, 0.9642], ["O", 0.4232, 0.0033, 0.8435], ["O", 0.9615, 0.1795, 0.8399]]}, "structure_after_r2scan": {"lattice_angstrom": [[9.567, 5.524, 0.0], [-9.567, 5.524, 0.0], [0.0, 0.0, 47.503]], "sites_fractional": [["Ga", 0.9962, 0.5076, 0.5916], ["Ga", 0.167, 0.8327, 0.5899], ["Ga", 0.0016, 0.999, 0.5948], ["Ga", 0.1603, 0.3335, 0.5928], ["Ga", 0.3305, 0.6676, 0.5925], ["Ga", 0.3268, 0.1612, 0.5897], ["Ga", 0.4952, 0.5011, 0.5894], ["Ga", 0.659, 0.8288, 0.5881], ["Ga", 0.5005, 0.9982, 0.5927], ["Ga", 0.6679, 0.337, 0.5921], ["Ga", 0.8298, 0.6691, 0.5917], ["Ga", 0.8333, 0.1676, 0.5838], ["N", 0.1665, 0.6675, 0.5771], ["N", 0.3361, 0.0004, 0.5769], ["N", 0.1614, 0.1672, 0.5781], ["N", 0.3262, 0.4975, 0.5774], ["N", 0.4959, 0.8338, 0.5764], ["N", 0.4967, 0.3317, 0.5787], ["N", 0.6632, 0.6641, 0.5758], ["N", 0.8337, 0.9984, 0.5786], ["N", 0.6655, 0.1685, 0.5776], ["N", 0.8289, 0.5021, 0.5772], ["N", 0.9993, 0.8347, 0.5777], ["N", 0.9973, 0.3384, 0.5772], ["Ga", 0.1674, 0.6671, 0.5363], ["Ga", 0.334, 0.9997, 0.5362], ["Ga", 0.1654, 0.1668, 0.5368], ["Ga", 0.3319, 0.5, 0.5365], ["Ga", 0.4981, 0.8331, 0.536], ["Ga", 0.4996, 0.3332, 0.5366], ["Ga", 0.6667, 0.6655, 0.5355], ["Ga", 0.8344, 0.998, 0.5358], ["Ga", 0.6642, 0.1667, 0.5358], ["Ga", 0.833, 0.5007, 0.5365], ["Ga", 0.9998, 0.8334, 0.5367], ["Ga", 0.0022, 0.3365, 0.5357], ["N", 0.0, 0.5, 0.5225], ["N", 0.1667, 0.8333, 0.5225], ["N", 0.0, 0.0, 0.5225], ["N", 0.1667, 0.3333, 0.5225], ["N", 0.3333, 0.6667, 0.5225], ["N", 0.3333, 0.1667, 0.5225], ["N", 0.5, 0.5, 0.5225], ["N", 0.6667, 0.8333, 0.5225], ["N", 0.5, 0.0, 0.5225], ["N", 0.6667, 0.3333, 0.5225], ["N", 0.8333, 0.6667, 0.5225], ["N", 0.8333, 0.1667, 0.5225], ["Ga", 0.0, 0.5, 0.4813], ["Ga", 0.1667, 0.8333, 0.4813], ["Ga", 0.0, 0.0, 0.4813], ["Ga", 0.1667, 0.3333, 0.4813], ["Ga", 0.3333, 0.6667, 0.4813], ["Ga", 0.3333, 0.1667, 0.4813], ["Ga", 0.5, 0.5, 0.4813], ["Ga", 0.6667, 0.8333, 0.4813], ["Ga", 0.5, 0.0, 0.4813], ["Ga", 0.6667, 0.3333, 0.4813], ["Ga", 0.8333, 0.6667, 0.4813], ["Ga", 0.8333, 0.1667, 0.4813], ["N", 0.1667, 0.6667, 0.4678], ["N", 0.3333, 1.0, 0.4678], ["N", 0.1667, 0.1667, 0.4678], ["N", 0.3333, 0.5, 0.4678], ["N", 0.5, 0.8333, 0.4678], ["N", 0.5, 0.3333, 0.4678], ["N", 0.6667, 0.6667, 0.4678], ["N", 0.8333, 1.0, 0.4678], ["N", 0.6667, 0.1667, 0.4678], ["N", 0.8333, 0.5, 0.4678], ["N", 0.0, 0.8333, 0.4678], ["N", 1.0, 0.3333, 0.4678], ["Ga", 0.1667, 0.6667, 0.4266], ["Ga", 0.3333, 1.0, 0.4266], ["Ga", 0.1667, 0.1667, 0.4266], ["Ga", 0.3333, 0.5, 0.4266], ["Ga", 0.5, 0.8333, 0.4266], ["Ga", 0.5, 0.3333, 0.4266], ["Ga", 0.6667, 0.6667, 0.4266], ["Ga", 0.8333, 1.0, 0.4266], ["Ga", 0.6667, 0.1667, 0.4266], ["Ga", 0.8333, 0.5, 0.4266], ["Ga", 0.0, 0.8333, 0.4266], ["Ga", 1.0, 0.3333, 0.4266], ["N", 0.0, 0.5, 0.4132], ["N", 0.1667, 0.8333, 0.4132], ["N", 0.0, 0.0, 0.4132], ["N", 0.1667, 0.3333, 0.4132], ["N", 0.3333, 0.6667, 0.4132], ["N", 0.3333, 0.1667, 0.4132], ["N", 0.5, 0.5, 0.4132], ["N", 0.6667, 0.8333, 0.4132], ["N", 0.5, 0.0, 0.4132], ["N", 0.6667, 0.3333, 0.4132], ["N", 0.8333, 0.6667, 0.4132], ["N", 0.8333, 0.1667, 0.4132], ["Ga", 0.0, 0.5, 0.372], ["Ga", 0.1667, 0.8333, 0.372], ["Ga", 0.0, 0.0, 0.372], ["Ga", 0.1667, 0.3333, 0.372], ["Ga", 0.3333, 0.6667, 0.372], ["Ga", 0.3333, 0.1667, 0.372], ["Ga", 0.5, 0.5, 0.372], ["Ga", 0.6667, 0.8333, 0.372], ["Ga", 0.5, 0.0, 0.372], ["Ga", 0.6667, 0.3333, 0.372], ["Ga", 0.8333, 0.6667, 0.372], ["Ga", 0.8333, 0.1667, 0.372], ["N", 0.1667, 0.6667, 0.3585], ["N", 0.3333, 1.0, 0.3585], ["N", 0.1667, 0.1667, 0.3585], ["N", 0.3333, 0.5, 0.3585], ["N", 0.5, 0.8333, 0.3585], ["N", 0.5, 0.3333, 0.3585], ["N", 0.6667, 0.6667, 0.3585], ["N", 0.8333, 1.0, 0.3585], ["N", 0.6667, 0.1667, 0.3585], ["N", 0.8333, 0.5, 0.3585], ["N", 0.0, 0.8333, 0.3585], ["N", 1.0, 0.3333, 0.3585], ["H", 0.3333, 1.0, 0.337], ["H", 0.1667, 0.1667, 0.337], ["H", 0.3333, 0.5, 0.337], ["H", 0.5, 0.8333, 0.337], ["H", 0.6667, 0.6667, 0.337], ["H", 0.6667, 0.1667, 0.337], ["H", 0.8333, 0.5, 0.337], ["H", 0.0, 0.8333, 0.337], ["H", 1.0, 0.3333, 0.337], ["Ga", 0.0056, 0.5081, 0.9982], ["Ga", 0.1668, 0.8357, 0.0067], ["Ga", 0.0162, 0.002, 0.9989], ["Ga", 0.1602, 0.3321, 0.9995], ["Ga", 0.342, 0.6704, 0.9982], ["Ga", 0.3462, 0.1946, 0.0001], ["Ga", 0.4968, 0.4763, 0.9993], ["Ga", 0.6689, 0.8266, 0.9982], ["Ga", 0.4936, 0.0026, 0.9994], ["Ga", 0.6791, 0.329, 0.0019], ["Ga", 0.8239, 0.6544, 0.9966], ["Ga", 0.8338, 0.1606, 0.9991], ["N", 0.1748, 0.6709, 0.0131], ["N", 0.3303, 0.0096, 0.0129], ["N", 0.1706, 0.1731, 0.0144], ["N", 0.335, 0.4982, 0.0118], ["N", 0.5046, 0.8376, 0.0123], ["N", 0.5181, 0.3323, 0.0176], ["N", 0.6602, 0.6567, 0.0121], ["N", 0.8415, 0.9957, 0.0117], ["N", 0.6675, 0.1566, 0.0141], ["N", 0.8412, 0.5037, 0.0136], ["N", 0.9935, 0.825, 0.0124], ["N", 0.9952, 0.3353, 0.0128], ["Ga", 0.1675, 0.6649, 0.0549], ["Ga", 0.3352, 0.0038, 0.0549], ["Ga", 0.1671, 0.1678, 0.0547], ["Ga", 0.3338, 0.4995, 0.0536], ["Ga", 0.5012, 0.8341, 0.0537], ["Ga", 0.5023, 0.3339, 0.0565], ["Ga", 0.6654, 0.6648, 0.0535], ["Ga", 0.8342, 0.9995, 0.0535], ["Ga", 0.667, 0.1655, 0.0547], ["Ga", 0.8344, 0.5011, 0.0542], ["Ga", 0.9962, 0.8318, 0.0546], ["Ga", 0.9988, 0.3334, 0.054], ["N", 0.0, 0.5, 0.0681], ["N", 0.1667, 0.8333, 0.0681], ["N", 0.0, 0.0, 0.0681], ["N", 0.1667, 0.3333, 0.0681], ["N", 0.3333, 0.6667, 0.0681], ["N", 0.3333, 0.1667, 0.0681], ["N", 0.5, 0.5, 0.0681], ["N", 0.6667, 0.8333, 0.0681], ["N", 0.5, 0.0, 0.0681], ["N", 0.6667, 0.3333, 0.0681], ["N", 0.8333, 0.6667, 0.0681], ["N", 0.8333, 0.1667, 0.0681], ["Ga", 0.0, 0.5, 0.1093], ["Ga", 0.1667, 0.8333, 0.1093], ["Ga", 0.0, 0.0, 0.1093], ["Ga", 0.1667, 0.3333, 0.1093], ["Ga", 0.3333, 0.6667, 0.1093], ["Ga", 0.3333, 0.1667, 0.1093], ["Ga", 0.5, 0.5, 0.1093], ["Ga", 0.6667, 0.8333, 0.1093], ["Ga", 0.5, 0.0, 0.1093], ["Ga", 0.6667, 0.3333, 0.1093], ["Ga", 0.8333, 0.6667, 0.1093], ["Ga", 0.8333, 0.1667, 0.1093], ["N", 0.1667, 0.6667, 0.1228], ["N", 0.3333, 1.0, 0.1228], ["N", 0.1667, 0.1667, 0.1228], ["N", 0.3333, 0.5, 0.1228], ["N", 0.5, 0.8333, 0.1228], ["N", 0.5, 0.3333, 0.1228], ["N", 0.6667, 0.6667, 0.1228], ["N", 0.8333, 1.0, 0.1228], ["N", 0.6667, 0.1667, 0.1228], ["N", 0.8333, 0.5, 0.1228], ["N", 0.0, 0.8333, 0.1228], ["N", 1.0, 0.3333, 0.1228], ["Ga", 0.1667, 0.6667, 0.164], ["Ga", 0.3333, 1.0, 0.164], ["Ga", 0.1667, 0.1667, 0.164], ["Ga", 0.3333, 0.5, 0.164], ["Ga", 0.5, 0.8333, 0.164], ["Ga", 0.5, 0.3333, 0.164], ["Ga", 0.6667, 0.6667, 0.164], ["Ga", 0.8333, 1.0, 0.164], ["Ga", 0.6667, 0.1667, 0.164], ["Ga", 0.8333, 0.5, 0.164], ["Ga", 0.0, 0.8333, 0.164], ["Ga", 1.0, 0.3333, 0.164], ["N", 0.0, 0.5, 0.1775], ["N", 0.1667, 0.8333, 0.1775], ["N", 0.0, 0.0, 0.1775], ["N", 0.1667, 0.3333, 0.1775], ["N", 0.3333, 0.6667, 0.1775], ["N", 0.3333, 0.1667, 0.1775], ["N", 0.5, 0.5, 0.1775], ["N", 0.6667, 0.8333, 0.1775], ["N", 0.5, 0.0, 0.1775], ["N", 0.6667, 0.3333, 0.1775], ["N", 0.8333, 0.6667, 0.1775], ["N", 0.8333, 0.1667, 0.1775], ["Ga", 0.0, 0.5, 0.2187], ["Ga", 0.1667, 0.8333, 0.2187], ["Ga", 0.0, 0.0, 0.2187], ["Ga", 0.1667, 0.3333, 0.2187], ["Ga", 0.3333, 0.6667, 0.2187], ["Ga", 0.3333, 0.1667, 0.2187], ["Ga", 0.5, 0.5, 0.2187], ["Ga", 0.6667, 0.8333, 0.2187], ["Ga", 0.5, 0.0, 0.2187], ["Ga", 0.6667, 0.3333, 0.2187], ["Ga", 0.8333, 0.6667, 0.2187], ["Ga", 0.8333, 0.1667, 0.2187], ["N", 0.1667, 0.6667, 0.2322], ["N", 0.3333, 1.0, 0.2322], ["N", 0.1667, 0.1667, 0.2322], ["N", 0.3333, 0.5, 0.2322], ["N", 0.5, 0.8333, 0.2322], ["N", 0.5, 0.3333, 0.2322], ["N", 0.6667, 0.6667, 0.2322], ["N", 0.8333, 1.0, 0.2322], ["N", 0.6667, 0.1667, 0.2322], ["N", 0.8333, 0.5, 0.2322], ["N", 0.0, 0.8333, 0.2322], ["N", 1.0, 0.3333, 0.2322], ["H", 0.3333, 1.0, 0.2536], ["H", 0.1667, 0.1667, 0.2536], ["H", 0.3333, 0.5, 0.2536], ["H", 0.5, 0.8333, 0.2536], ["H", 0.6667, 0.6667, 0.2536], ["H", 0.6667, 0.1667, 0.2536], ["H", 0.8333, 0.5, 0.2536], ["H", 0.0, 0.8333, 0.2536], ["H", 1.0, 0.3333, 0.2536], ["O", 0.728, 0.8697, 0.8077], ["Y", 0.029, 0.1374, 0.9353], ["Y", 0.4078, 0.6629, 0.7101], ["O", 0.5957, 0.3727, 0.8597], ["Y", 0.1942, 0.6784, 0.9294], ["O", 0.8089, 0.1906, 0.7352], ["O", 0.4964, 0.0129, 0.7823], ["Y", 0.3412, 0.8589, 0.7523], ["O", 0.6691, 0.338, 0.6312], ["O", 0.6665, 0.8216, 0.9594], ["Y", 0.2976, 0.9883, 0.8119], ["O", 0.5411, 0.6841, 0.6725], ["O", 0.9599, 0.4164, 0.8348], ["O", 0.2022, 0.2146, 0.7327], ["Y", 0.8306, 0.0725, 0.8787], ["O", 0.4825, 0.9009, 0.7131], ["O", 0.8332, 0.6215, 0.8247], ["N", 0.0181, 0.9918, 0.6353], ["O", 0.1288, 0.3295, 0.9613], ["Si", 0.2543, 0.3363, 0.7079], ["Y", 0.3402, 0.1165, 0.7098], ["O", 0.632, 0.7487, 0.73], ["N", 0.5383, 0.531, 0.9154], ["O", 0.638, 0.034, 0.8985], ["Y", 0.952, 0.4032, 0.7206], ["O", 0.8295, 0.1407, 0.9593], ["Y", 0.5739, 0.9443, 0.8183], ["O", 0.4638, 0.0075, 0.961], ["O", 0.05, 0.055, 0.7901], ["Y", 0.8317, 0.5394, 0.6601], ["O", 0.2152, 0.8859, 0.9167], ["Y", 0.0344, 0.1763, 0.6648], ["O", 0.4341, 0.7281, 0.8097], ["O", 0.2403, 0.6863, 0.6865], ["Y", 0.3582, 0.8839, 0.6634], ["O", 0.2287, 0.523, 0.9101], ["Y", 0.0947, 0.8319, 0.8787], ["O", 0.0919, 0.0178, 0.9628], ["O", 0.6329, 0.7899, 0.6257], ["Y", 0.6257, 0.9775, 0.9417], ["N", 0.3448, 0.6683, 0.6323], ["O", 0.7698, 0.3756, 0.9045], ["O", 0.4914, 0.132, 0.6772], ["Y", 0.7949, 0.8269, 0.6584], ["O", 0.9655, 0.2568, 0.9022], ["Si", 0.8794, 0.2495, 0.8262], ["O", 0.1939, 0.7701, 0.7907], ["O", 0.7331, 0.1559, 0.8446], ["Y", 0.5739, 0.7151, 0.7757], ["O", 0.287, 0.2573, 0.6815], ["Y", 0.8928, 0.3481, 0.9374], ["Y", 0.4778, 0.3241, 0.6538], ["Y", 0.3403, 0.4739, 0.9419], ["O", 0.8847, 0.3821, 0.6761], ["O", 0.4809, 0.5098, 0.629], ["O", 0.1134, 0.3252, 0.6305], ["Y", 0.6075, 0.4389, 0.8152], ["O", 0.8558, 0.9577, 0.9115], ["O", 0.1903, 0.8632, 0.6285], ["Si", 0.1679, 0.9888, 0.6423], ["O", 0.029, 0.5455, 0.9593], ["O", 0.0739, 0.6229, 0.8815], ["Y", 0.4142, 0.3625, 0.8847], ["O", 0.1947, 0.9682, 0.6751], ["O", 0.7796, 0.6188, 0.9589], ["O", 0.0439, 0.4836, 0.7629], ["O", 0.5299, 0.0079, 0.6306], ["N", 0.1354, 0.3774, 0.6972], ["Y", 0.3058, 0.0891, 0.9383], ["Y", 0.8403, 0.5233, 0.8679], ["O", 0.7255, 0.3628, 0.7966], ["Y", 0.1732, 0.2065, 0.8241], ["O", 0.8145, 0.6769, 0.6297], ["O", 0.3583, 0.6675, 0.7549], ["O", 0.3732, 0.2232, 0.8077], ["Y", 0.0009, 0.1793, 0.7628], ["O", 0.4835, 0.2338, 0.7433], ["Y", 0.575, 0.167, 0.8753], ["O", 0.2113, 0.9325, 0.7346], ["Si", 0.4897, 0.6601, 0.6401], ["O", 0.1972, 0.3495, 0.7888], ["Y", 0.722, 0.9779, 0.7153], ["N", 0.8029, 0.0432, 0.6712], ["O", 0.2293, 0.2175, 0.914], ["Y", 0.9103, 0.5595, 0.7814], ["N", 0.4152, 0.3267, 0.9671], ["Y", 0.2271, 0.5726, 0.7916], ["O", 0.9954, 0.5393, 0.6289], ["O", 0.3444, 0.6697, 0.9594], ["Y", 0.6589, 0.5467, 0.7246], ["Y", 0.7473, 0.7316, 0.9248], ["O", 0.1178, 0.9593, 0.8395], ["O", 0.8786, 0.7139, 0.8893], ["Y", 0.3699, 0.326, 0.7661], ["Y", 0.6203, 0.4003, 0.9372], ["O", 0.4708, 0.2138, 0.909], ["O", 0.4056, 0.4579, 0.7205], ["N", 0.5647, 0.5182, 0.7754], ["O", 0.7993, 0.4608, 0.7398], ["Y", 0.9111, 0.8471, 0.8077], ["O", 0.9191, 0.0069, 0.7316], ["O", 0.8547, 0.7204, 0.6934], ["O", 0.27, 0.3815, 0.8554], ["O", 0.632, 0.4462, 0.6834], ["Y", 0.6613, 0.228, 0.7617], ["Y", 0.9887, 0.8604, 0.7288], ["Y", 0.1368, 0.5127, 0.6565], ["O", 0.3037, 0.1365, 0.6289], ["O", 0.8504, 0.194, 0.7943], ["O", 0.8999, 0.7455, 0.7669], ["Y", 0.6901, 0.1744, 0.6594], ["Y", 0.1132, 0.4267, 0.8726], ["O", 0.7216, 0.3216, 0.9648], ["O", 0.4332, 0.9994, 0.8448], ["O", 0.9794, 0.197, 0.8431]]}, "definitions": "The barrier for holes is the channel's valence edge less the insulator's, and that for electrons is the insulator's conduction edge less the channel's. By our own rule, the glass's valence edge passes over one filled level for every 20 anions, which in oxides usually puts it 0.2 to 0.7 eV under the highest, and with nitrogen can put it further. Its conduction edge passes over up to as many empty levels that are spread over fewer than ten atoms.", "run_times": ["r²SCAN and HSE06 on the channel's crystal (4 atoms): 11 s on 16 vCPUs (Intel Xeon).", "melt, quench and vibrations of the glass with PET-MAD, 6 runs (99 atoms): 2,158 to 2,741 s each on 4 vCPUs (AMD EPYC).", "r²SCAN relaxation of the glass in the DFT code, 6 runs (99 atoms): 175 to 504 s each on 16 vCPUs (AMD EPYC, Intel Xeon).", "levels of the glass in the DFT code, once with HSE06 and twice with dielectric-dependent PBE0, 6 runs (99 atoms): 181 to 263 s each on 16 vCPUs (AMD EPYC).", "melt and quench of the insulator on the channel with PET-MAD, 10 runs (283 atoms): 1,406 to 5,101 s each on 16 vCPUs (AMD EPYC).", "r²SCAN relaxation of the stack in the DFT code, 10 runs (373 atoms): 335 to 812 s each on 16 vCPUs (AMD EPYC, Intel Xeon)."]}